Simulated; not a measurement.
{"formula": "PtN2", "space_group": "Pa-3", "property": "electronic permittivity and Born charges", "method": {"name": "HSE06 perturbation theory, with the ions held, on the structure from r²SCAN", "program": "dft", "known_error": "In our tests of HSE06 on 19 crystals without moments, the electronic permittivity was typically 2% from the measured one, and at worst 35% too low."}, "notes": ["The indices and the reflectance, at normal incidence, hold well below the gap and above the vibrations, and the polarisability is by Clausius and Mossotti's relation.", "Tensors have x along a and y in the plane of a and b, and a Born tensor is that of the atom at its site's listed position, with a row for each direction of the field.", "The structure's stability wasn't tested in HSE06.", "The values leave out spin–orbit coupling.", "The remaining notes are on the crystal's structure and ground state.", "The gap in r²SCAN is typically 20 to 30% too narrow, by our tests."], "caution": "The crystal's structure or ground state is in some doubt; see the notes after the results.", "structure": {"cell": {"a": 4.82}, "sites": [["Pt", "4a", 0, 0, 0], ["N", "8c", 0.4151, 0.4151, 0.4151]], "relaxed_in": "r²SCAN", "starting_structure": "a calculated one from the Open Quantum Materials Database"}, "values": {"electronic_permittivity": 14.6, "refractive_index": 3.82, "principal_refractive_indices": [3.825, 3.825, 3.825], "birefringence": 0.0, "reflectance_below_the_gap": 0.343, "electronic_polarisability_Å3_per_formula_unit": 5.48, "electronic_permittivity_tensor": [[14.6, 0, 0], [0, 14.6, 0], [0, 0, 14.6]], "born_charges_e": [{"site": "Pt", "mean": 1.89, "tensor": [[1.89, -0.47, -0.38], [-0.38, 1.89, -0.47], [-0.47, -0.38, 1.89]]}, {"site": "N", "mean": -0.94, "tensor": [[-0.94, 0.7, 0.64], [0.64, -0.94, 0.7], [0.7, 0.64, -0.94]]}]}, "ground_state": {"method": "r²SCAN", "program": "dft", "energy_above_hull_meV_per_atom": 359, "magnetic_order": "none"}, "notes_on_the_results": {"notes": ["The remaining notes are on the crystal's structure and ground state.", "Learned potentials relaxed some other structures of this formula and put them higher, and DFT didn't calculate them, so one may still be lower."]}, "run_times": {"this_property": ["HSE06 single point (12 atoms, 54 k-points): 12 s on 16 vCPUs (AMD EPYC).", "HSE06 DFPT permittivity and Born charges with their ground state (12 atoms, 54 k-points, 360-point k-mesh for the field's response in a reduced basis, 768-point k-mesh for the sum of the electric susceptibility, 3×3×3 k-mesh for the exact exchange in that response): 14 min on 16 vCPUs (AMD EPYC).", "Together these used 3.9 vCPU-hours."]}}